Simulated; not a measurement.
{"formula": "BaLa2In2", "space_group": "P4/mbm", "property": "plasma frequency and Fermi velocity", "method": {"name": "r²SCAN", "program": "The DFT code and BoltzTraP2 26.3.1", "known_error": "In our tests on 28 metals, its plasma frequencies missed the measured ones by 13% in the median and were mostly too high, most of all in the magnets Fe and FeSn, at 1.7 and 2.6 times the measured."}, "notes": ["BoltzTraP2 interpolated the bands from 432 irreducible k-points. The sums over the Fermi surface are at 300 K, without spin–orbit coupling. The plasma frequency is Drude's, unscreened. All electrons are taken to have one mean free path λ, which isn't calculated. Correlations that make electrons heavier are left out.", "These are the figures of the magnetic order that is given, and can change much with that order."], "caution": "The crystal's structure or ground state is in some doubt; see the notes after the results.", "values": {"plasma_frequency_eV": 2.53, "rms_fermi_velocity_1e5_m_per_s": 2.67, "resistivity_times_mean_free_path_1e-16_ohm_m2": 23.9, "lowest_plasma_frequency_eV": 1.75, "highest_plasma_frequency_eV": 3.62, "resistivity_times_mean_free_path_along_best_axis_1e-16_ohm_m2": 12.8, "resistivity_times_mean_free_path_along_worst_axis_1e-16_ohm_m2": 42.4, "spin_polarisation_of_current_percent": -1}, "structure": {"cell": {"a": 9.657, "c": 3.67}, "sites": [["Ba", "2a", 0, 0, 0], ["La", "4g", 0.1175, 0.6175, 0], ["In", "4h", 0.3231, 0.8231, 0.5]], "relaxed_in": "r²SCAN", "starting_structure": "a calculated one from the Alexandria database"}, "ground_state": {"method": "r²SCAN", "program": "dft", "energy_above_hull_meV_per_atom": 43, "magnetic_order": "ferromagnetic", "kind_of_order_is_decided_in_this_method": false}, "notes_on_the_results": {"notes": ["The plasma frequency is 1.75 eV in the ab plane and 3.62 along c, with a root mean square of 2.53.", "The resistivity times λ is 42.4 × 10⁻¹⁶ Ω m² in the ab plane and 12.8 along c, with a harmonic mean of 23.9.", "The mean plasma frequency is 1.78 eV for the majority spin and 1.80 eV for the minority spin, which add in squares. In these sums the two spins have 0.69 and 0.48 states per eV and atom, with root-mean-square velocities of 2.44 and 2.97 × 10⁵ m/s. With one relaxation time, the current's spin polarisation is 1%, in favour of the minority spin.", "The remaining notes are on the crystal's structure and ground state.", "The magnetic order is undecided, since the lowest states are too close to rank with confidence. DFT often gives a metal weak moments that the real one lacks, so this one's may not be real."]}, "run_times": {"this_property": ["r²SCAN single point with band energies, 7 runs (10 atoms, 252 k-points, spin-polarised): from 30 s (bands at 36 k-points) to 52 s (bands at 432 k-points) on 16 vCPUs (AMD EPYC), summing to 5.0 min.", "BoltzTraP2, band interpolation and Boltzmann transport, 4 runs (10 atoms): from 4 s (16 bands, 36 irreducible k-points) to 7 s (17 bands, 432 irreducible k-points) on 4 vCPUs (AMD EPYC), summing to 22 s.", "Together these used 81 vCPU-minutes."]}}